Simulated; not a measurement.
{"formula": "Zn3Ga2Se6", "space_group": "R3", "property": "refractive index and optical absorption", "method": {"name": "r²SCAN by independent particles, moved to HSE06's gap, without excitons, local fields, phonons or spin–orbit coupling", "program": "dft", "known_error": "In our tests on 54 crystals with direct gaps over 1.2 eV, it missed the refractive index measured below the gap by 3% on average, while Abbe numbers were about a quarter too high, and absorption near the edge was often only half the measured."}, "notes": ["The onsets share the error of HSE06's gap. In our tests on 150 semiconductors to which it gave 1 to 4 eV, HSE06 missed the measured gap by 0.3 eV on average, and was up to about 1 eV too narrow in ionic ones.", "The remaining notes are on the crystal's structure and ground state.", "The gap in r²SCAN is typically 20 to 30% too narrow, by our tests."], "caution": "Some of these results are doubtful; see the notes after them.", "values": {"refractive_index_at_long_wavelengths": 2.51, "electronic_permittivity": 6.32, "refractive_index_at_589_nm": 2.71, "refractive_index_at_589_nm_by_polarisation": {"across c": 2.7, "along c": 2.75}, "birefringence_at_long_wavelengths": 0.022, "birefringence_at_589_nm": 0.05, "abbe_number": null, "onset_of_direct_absorption_at_1_per_μm_eV": 2.33, "onset_above_band_gap_eV": 0.1, "onset_of_direct_absorption_at_10_per_μm_eV": 3.6, "direct_absorption_at_589_nm_per_μm": 0, "efficiency_of_an_ideal_solar_cell_0.5_μm_thick_by_direct_absorption_percent": 15.4}, "structure": {"cell": {"a": 6.867, "c": 19.353}, "sites": [["Zn", "9b", 0.0062, 0.315, 0], ["Ga", "3a", 0, 0, 0.1646], ["Ga", "3a", 0, 0, 0.5009], ["Se", "3a", 0, 0, 0.2908], ["Se", "3a", 0, 0, 0.6273], ["Se", "3a", 0, 0, 0.9475], ["Se", "9b", 0.0045, 0.3365, 0.4604]], "relaxed_in": "r²SCAN", "starting_structure": "a calculated one, made by putting other elements into a structure from the Materials Project or the Crystallography Open Database and relaxing it with the learned potential PET-OMat"}, "ground_state": {"method": "r²SCAN", "program": "dft", "energy_above_hull_meV_per_atom": 23, "magnetic_order": "none"}, "notes_on_the_results": {"notes": ["Every transition is moved up by 0.50 eV, which makes the least direct gap 2.23 eV, as in HSE06. That is also its band gap.", "The transition across r²SCAN's least direct gap, at Γ, is allowed: its Kane energy 2|p|²/m is 2.66 eV, as a mean over polarisations (0.00 across c and 8.0 along c). Another strong transition lies only 0.11 eV higher, and isn't counted.", "Some polarisation reaches 1 per μm at 2.25 eV, and at 2.37 eV all of them do, a spread of 0.12 eV. By axis, it is first reached at 2.37 eV across c and 2.25 eV along c.", "Up to 9 eV, the mean ε₂, smoothed, has a peak of 10 at 5.8 eV.", "The mean index rises by 0.1618 from 656 to 486 nm, for an Abbe number of 10.6, which doesn't count, since the crystal absorbs at or near those wavelengths.", "Sunlight (AM1.5G) offers 10.0 mA/cm² above the band gap of 2.23 eV, of which a film 500 nm thick on a mirror, with no reflection at its front, absorbs 8.7. With only the radiative loss of a perfect absorber with that gap, a film's efficiency would be 15.4%.", "Spin–orbit coupling, which is left out, narrows the band gap by 0.09 eV, and may move the onsets by as much."]}, "run_times": {"this_property": ["HSE06 single point with band energies (11 atoms, 50 k-points, bands at 2 k-points): 49 s on 16 vCPUs (AMD EPYC).", "r²SCAN single point with independent-particle optics, 2 runs (11 atoms, 4×4×4 k-mesh): 23 s (1 k-point for the optics, 20 empty bands) and 21 min (49 empty bands) on 4 vCPUs (AMD EPYC).", "Together these used 97 vCPU-minutes."]}}